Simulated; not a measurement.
{"material": "Pd₅B₂ on SiGe(001)", "family": "metallic compounds on silicon and germanium", "design": {"semiconductor": "SiGe", "face": "(001)", "contact": "Pd5B2"}, "name": "Pd₅B₂ on SiGe(001)", "semiconductor": "SiGe", "semiconductor_face": "(001)", "contact": "Pd5B2", "contact_structure": "relaxed from COD 1525620", "contact_space_group": "C2/c", "spin": "none, so any magnetic order is left out", "terminating_element": null, "segregated_element": null, "method": "Periodic cells of alternating semiconductor and contact, each with two interfaces and its own orientation of the contact, which takes the strain. The learned potential PET-MAD chose each cell's endings and arrangement. Our DFT code then relaxed all but the semiconductor's middle in r²SCAN (PAW, 480 eV). A barrier joins r²SCAN's Fermi level to the bulk's HSE06 band edges through the electrostatic potential in that middle, with spin–orbit coupling in the valence edge. It and the interface energy are means of the cell's two interfaces. The interface energy is against the bulk semiconductor and the strained contact, whose strain energy is the learned potential's, at the chemical potentials given, which are in the middle of any range that is left free, and against the pure element for any added atoms. That with no reservoir has each cell at the potentials that favour it least, of those that the two crystals allow. A relaxation has settled once its forces are under 0.12 eV/Å and the next step promises under 0.03 eV, or once they are under 0.35 eV/Å and two steps have gained under 0.03 eV.", "check_against_measurements": {"summary": "This method failed its comparison with measurements on such contacts. Against published barriers of 12 compound contacts on Si and Ge, half of them sputtered nitrides and most with one reading, it was 0.30 eV off (root mean square). The difference between two contacts was 0.36 eV off, which is worse than the 0.26 eV of predicting none, and had the right sign in only 7 of 18 pairs that differ by 0.2 eV or more. Three of the nitrides, including the worst miss, had an amorphous layer at the interface, which the calculation lacks, but it fails without them too. SiGe and interface energies are unchecked. So these values are this method's, and aren't known to be a real contact's.", "properties": {}}, "notes": ["every interface is clean and at 0 K; the search lets the outer 3 to 4 Å of each crystal mix, which for a reactive metal can take up most or all of the contact, as that may be only 11 Å thick", "the search is short and can miss the lowest arrangement, and the barriers have no image lowering or band bending", "the k-mesh is shifted to leave out the zone's centre, so states at a band's very edge aren't sampled; a negative barrier means that the Fermi level lies in the band, and its size is rough", "VASP supplied the band edges' small steps from the k-mesh to the true extrema, and the spin–orbit shift", "SiGe is an ordered crystal, which stands for the alloy with equal parts"], "caution": "Some of these results are doubtful; see the notes after them.", "electron_barrier_eV": 0.75, "hole_barrier_eV": 0.28, "hse06_band_gap_eV": 1.03, "interface_energy_J_per_m2": 0.12, "interface_energy_with_no_reservoir_J_per_m2": 0.37, "values_are": "means over the cells", "cells_without_a_result": 0, "barrier_standard_error_eV": 0.07, "barrier_standard_error_is": "from the 0.14 eV by which such a contact's cells usually scatter", "chemical_potentials_against_the_elements_eV": {"Si": 0.01, "Ge": 0.01, "Pd": -0.19, "B": -0.48}, "cells": [{"contact_face": "(110)", "contact_strains_percent": [5.5, -3.0], "area_angstrom2": 76.9, "formula": "B19Ge45Pd61Si50", "electron_barrier_eV": 0.81, "hole_barrier_eV": 0.23, "interface_energy_J_per_m2": -0.09, "rough_electron_barriers_at_the_semiconductors_upper_and_lower_faces_from_the_field_in_its_middle_eV": [0.71, 0.91], "k_mesh": [6, 2, 1], "largest_force_eV_per_angstrom": 0.052, "relaxation_settled": true, "thickest_mixed_layer_angstrom": 2.4, "contact_atoms": 80, "contact_atoms_over_3.6_angstrom_from_the_semiconductors": 38, "structure_from_the_learned_potential": {"lattice_angstrom": [[3.921, 3.921, 0.0], [-11.762, 7.841, 0.0], [-3.831, 2.206, 39.347]], "species": ["Pd", "Pd", "B", "B", "Pd", "Pd", "B", "Pd", "B", "Pd", "Pd", "Pd", "Pd", "Pd", "Pd", "Pd", "Si", "Pd", "Si", "Pd", "Si", "Pd", "Si", "Si", "Si", "Ge", "Pd", "Ge", "Ge", "Ge", "Ge", "Si", "Si", "Si", "Si", "Si", "Ge", "Ge", "Ge", "Ge", "Ge", "Si", "Si", "Si", "Si", "Si", "Ge", "Ge", "Ge", "Ge", "Ge", "Si", "Si", "Si", "Si", "Si", "Ge", "Ge", "Ge", "Ge", "Ge", "Si", "Si", "Si", "Si", "Si", "Ge", "Ge", "Ge", "Ge", "Ge", "Si", "Si", "Si", "Si", "Si", "Ge", "Ge", "Ge", "Ge", "Ge", "Si", "Si", "Si", "Si", "Si", "Ge", "Ge", "Ge", "Ge", "Ge", "Si", "Si", "Si", "Si", "Si", "Ge", "Ge", "Ge", "Ge", "Ge", "Si", "Si", "Si", "Si", "Si", "Ge", "Ge", "Ge", "Ge", "Ge", "Pd", "Si", "Pd", "Pd", "Pd", "Pd", "Pd", "Pd", "Si", "Pd", "Pd", "Si", "B", "Si", "Pd", "Pd", "Pd", "Pd", "B", "B", "Pd", "Pd", "Pd", "Pd", "B", "B", "Pd", "Pd", "Pd", "Pd", "Pd", "Pd", "B", "B", "Pd", "Pd", "Pd", "Pd", "B", "B", "Pd", "Pd", "Pd", "Pd", "Pd", "Pd", "B", "B", "Pd", "Pd", "Pd", "Pd", "B", "B", "Pd", "Pd", "Pd", "Pd", "Pd", "Pd", "B", "B", "Pd", "Pd"], "cartesian_positions_angstrom": [[-2.821, 3.448, -15.526], [-9.235, 7.164, -15.415], [-4.688, 8.992, -15.418], [1.239, 5.145, -15.431], [2.806, 3.344, -15.121], [-3.023, 7.479, -14.978], [-8.642, 9.152, -14.686], [-4.7, 5.202, -14.57], [-2.534, 5.433, -14.483], [0.885, 1.296, -14.485], [-0.104, 3.818, -14.467], [-5.977, 7.673, -14.389], [-1.996, 1.534, -13.444], [-8.04, 5.722, -13.395], [-0.839, 6.462, -13.355], [-7.173, 9.989, -13.134], [-9.288, 7.977, -13.024], [-2.305, 4.155, -12.851], [-6.078, 4.534, -12.671], [-3.773, 6.675, -12.418], [-0.062, 0.505, -12.405], [2.03, 2.839, -12.312], [-5.64, 8.183, -12.124], [0.026, 4.285, -12.08], [-4.122, 4.295, -11.424], [-7.719, 7.387, -11.218], [-3.912, 8.961, -10.585], [0.002, 2.13, -10.595], [-7.844, 9.802, -10.486], [-0.042, 6.03, -10.359], [-3.973, 6.305, -9.982], [-5.754, 9.714, -9.18], [1.925, 1.984, -9.121], [-1.92, 2.021, -9.094], [-6.09, 5.816, -8.994], [-1.922, 5.928, -8.865], [-9.782, 7.8, -7.748], [1.987, 3.942, -7.703], [-5.986, 7.833, -7.647], [-1.927, 3.905, -7.6], [-5.857, 3.953, -7.507], [0.029, -0.009, -6.297], [-3.982, 7.836, -6.251], [-7.895, 7.854, -6.243], [0.046, 3.922, -6.249], [-3.884, 3.926, -6.201], [0.0, 1.96, -4.852], [-7.841, 5.881, -4.852], [-7.841, 9.802, -4.852], [0.0, 5.881, -4.852], [-3.921, 5.881, -4.852], [-5.881, 9.802, -3.465], [-1.96, 5.881, -3.465], [-5.881, 5.881, -3.465], [1.96, 1.96, -3.465], [-1.96, 1.96, -3.465], [-9.802, 7.841, -2.079], [-5.881, 3.921, -2.079], [-5.881, 7.841, -2.079], [1.96, 3.921, -2.079], [-1.96, 3.921, -2.079], [-3.921, 7.841, -0.693], [0.0, 3.921, -0.693], [-3.921, 3.921, -0.693], [-7.841, 7.841, -0.693], [0.0, 0.0, -0.693], [-7.841, 5.881, 0.693], [0.0, 5.881, 0.693], [-3.921, 5.881, 0.693], [-7.841, 9.802, 0.693], [0.0, 1.96, 0.693], [-1.96, 5.881, 2.079], [1.96, 1.96, 2.079], [-1.96, 1.96, 2.079], [-5.881, 5.881, 2.079], [-5.881, 9.802, 2.079], [-5.881, 3.921, 3.465], [1.96, 3.921, 3.465], [-1.96, 3.921, 3.465], [-5.881, 7.841, 3.465], [-9.802, 7.841, 3.465], [0.0, 3.921, 4.852], [-7.841, 7.841, 4.852], [0.0, 0.0, 4.852], [-3.921, 3.921, 4.852], [-3.921, 7.841, 4.852], [-0.003, 5.879, 6.251], [-7.839, 9.802, 6.244], [-0.017, 1.955, 6.236], [-3.914, 5.878, 6.248], [-7.827, 5.885, 6.246], [1.941, 1.963, 7.612], [-5.871, 9.815, 7.634], [-5.868, 5.88, 7.652], [-1.965, 1.942, 7.65], [-1.961, 5.871, 7.654], [-9.823, 7.867, 9.015], [-5.868, 7.855, 9.021], [1.926, 3.889, 9.031], [-1.959, 7.833, 9.044], [-1.954, 3.899, 9.048], [-7.843, 7.872, 10.391], [3.887, 3.857, 10.399], [-3.921, 3.87, 10.451], [-3.926, 7.838, 10.475], [-0.009, 3.892, 10.49], [-7.667, 5.932, 11.738], [-7.685, 9.765, 11.825], [-3.488, 5.847, 11.758], [-0.391, 1.865, 11.783], [-0.027, 5.864, 11.973], [-5.525, 6.891, 12.72], [-10.014, 9.431, 12.992], [0.691, 3.765, 13.242], [-4.653, 4.088, 13.137], [-5.641, 9.545, 13.344], [-2.042, 2.363, 13.61], [-1.988, 5.542, 13.598], [-8.198, 10.725, 14.125], [-7.261, 6.401, 14.248], [-3.409, 7.897, 14.388], [-9.183, 8.073, 14.703], [-3.217, 4.038, 15.04], [-6.246, 10.246, 15.222], [1.927, 4.305, 15.207], [0.326, 1.736, 15.263], [-5.099, 5.738, 15.342], [-6.582, 8.208, 15.728], [-0.593, 4.362, 15.728], [-9.409, 9.928, 15.918], [-3.323, 6.673, 16.029], [-1.3, 7.017, 16.342], [-8.289, 6.007, 16.39], [-2.371, 2.315, 16.491], [-7.525, 10.86, 16.684], [-6.764, 7.171, 17.583], [-0.758, 3.366, 17.569], [-9.147, 8.583, 17.498], [-3.114, 4.905, 17.307], [1.449, 3.399, 17.434], [-4.527, 7.356, 17.598], [-0.334, 1.346, 18.212], [-6.178, 5.145, 18.041], [-10.555, 7.391, 18.552], [-4.559, 3.549, 18.348], [-6.424, 9.062, 18.587], [-0.26, 5.292, 18.463], [-8.049, 6.756, 19.239], [-2.129, 3.154, 19.249], [-3.895, 8.46, 19.306], [1.798, 4.794, 19.283], [-2.388, 6.73, 19.444], [-8.388, 10.701, 19.524], [-4.238, 4.659, 20.11], [-9.986, 8.508, 20.228], [-5.341, 7.226, 20.351], [0.564, 3.279, 20.176], [-7.83, 8.767, 20.333], [-2.142, 4.942, 20.562], [-6.105, 9.815, 21.236], [-0.219, 5.771, 21.174], [-6.996, 4.948, 21.183], [-1.145, 1.104, 21.18], [-5.269, 5.983, 22.071], [0.788, 1.952, 21.752], [-7.712, 7.549, 22.068], [-1.953, 3.606, 22.169], [-8.858, 10.118, 22.195], [-3.119, 6.192, 22.177], [-10.717, 8.094, 22.963], [-4.796, 3.994, 22.806], [-9.124, 6.298, 23.064], [-3.252, 2.129, 23.044], [-5.028, 7.969, 23.21], [0.676, 3.68, 23.103]]}, "structure_relaxed_in_r2scan": {"lattice_angstrom": [[3.921, 3.921, 0.0], [-11.762, 7.841, 0.0], [-3.845, 2.18, 39.328]], "species": ["Pd", "Pd", "B", "B", "Pd", "Pd", "B", "Pd", "B", "Pd", "Pd", "Pd", "Pd", "Pd", "Pd", "Pd", "Si", "Pd", "Si", "Pd", "Si", "Pd", "Si", "Si", "Si", "Ge", "Pd", "Ge", "Ge", "Ge", "Ge", "Si", "Si", "Si", "Si", "Si", "Ge", "Ge", "Ge", "Ge", "Ge", "Si", "Si", "Si", "Si", "Si", "Ge", "Ge", "Ge", "Ge", "Ge", "Si", "Si", "Si", "Si", "Si", "Ge", "Ge", "Ge", "Ge", "Ge", "Si", "Si", "Si", "Si", "Si", "Ge", "Ge", "Ge", "Ge", "Ge", "Si", "Si", "Si", "Si", "Si", "Ge", "Ge", "Ge", "Ge", "Ge", "Si", "Si", "Si", "Si", "Si", "Ge", "Ge", "Ge", "Ge", "Ge", "Si", "Si", "Si", "Si", "Si", "Ge", "Ge", "Ge", "Ge", "Ge", "Si", "Si", "Si", "Si", "Si", "Ge", "Ge", "Ge", "Ge", "Ge", "Pd", "Si", "Pd", "Pd", "Pd", "Pd", "Pd", "Pd", "Si", "Pd", "Pd", "Si", "B", "Si", "Pd", "Pd", "Pd", "Pd", "B", "B", "Pd", "Pd", "Pd", "Pd", "B", "B", "Pd", "Pd", "Pd", "Pd", "Pd", "Pd", "B", "B", "Pd", "Pd", "Pd", "Pd", "B", "B", "Pd", "Pd", "Pd", "Pd", "Pd", "Pd", "B", "B", "Pd", "Pd", "Pd", "Pd", "B", "B", "Pd", "Pd", "Pd", "Pd", "Pd", "Pd", "B", "B", "Pd", "Pd"], "cartesian_positions_angstrom": [[-2.836, 3.468, -15.508], [-9.229, 7.165, -15.384], [-4.645, 9.02, -15.402], [1.211, 5.171, -15.413], [2.777, 3.355, -15.114], [-3.039, 7.498, -14.953], [-8.651, 9.157, -14.675], [-4.714, 5.19, -14.531], [-2.54, 5.455, -14.435], [0.867, 1.314, -14.496], [-0.122, 3.819, -14.462], [-5.947, 7.712, -14.387], [-2.015, 1.521, -13.425], [-8.001, 5.764, -13.369], [-0.828, 6.433, -13.309], [-7.193, 9.966, -13.106], [-9.348, 7.987, -12.999], [-2.311, 4.15, -12.813], [-6.103, 4.489, -12.656], [-3.756, 6.642, -12.397], [-0.069, 0.486, -12.402], [2.038, 2.824, -12.291], [-5.615, 8.174, -12.109], [0.03, 4.227, -12.066], [-4.152, 4.321, -11.393], [-7.719, 7.368, -11.212], [-3.93, 8.957, -10.549], [-0.012, 2.113, -10.576], [-7.857, 9.773, -10.479], [-0.045, 6.011, -10.382], [-3.949, 6.333, -9.958], [-5.767, 9.714, -9.169], [1.915, 1.965, -9.089], [-1.936, 2.028, -9.085], [-6.071, 5.805, -9.003], [-1.91, 5.925, -8.862], [-9.783, 7.786, -7.732], [1.976, 3.946, -7.701], [-5.972, 7.818, -7.647], [-1.93, 3.909, -7.595], [-5.842, 3.957, -7.508], [0.021, -0.01, -6.293], [-3.968, 7.832, -6.248], [-7.885, 7.852, -6.234], [0.04, 3.923, -6.246], [-3.88, 3.927, -6.192], [0.0, 1.96, -4.852], [-7.841, 5.881, -4.852], [-7.841, 9.802, -4.852], [0.0, 5.881, -4.852], [-3.921, 5.881, -4.852], [-5.881, 9.802, -3.465], [-1.96, 5.881, -3.465], [-5.881, 5.881, -3.465], [1.96, 1.96, -3.465], [-1.96, 1.96, -3.465], [-9.802, 7.841, -2.079], [-5.881, 3.921, -2.079], [-5.881, 7.841, -2.079], [1.96, 3.921, -2.079], [-1.96, 3.921, -2.079], [-3.921, 7.841, -0.693], [0.0, 3.921, -0.693], [-3.921, 3.921, -0.693], [-7.841, 7.841, -0.693], [0.0, 0.0, -0.693], [-7.841, 5.881, 0.693], [0.0, 5.881, 0.693], [-3.921, 5.881, 0.693], [-7.841, 9.802, 0.693], [0.0, 1.96, 0.693], [-1.96, 5.881, 2.079], [1.96, 1.96, 2.079], [-1.96, 1.96, 2.079], [-5.881, 5.881, 2.079], [-5.881, 9.802, 2.079], [-5.881, 3.921, 3.465], [1.96, 3.921, 3.465], [-1.96, 3.921, 3.465], [-5.881, 7.841, 3.465], [-9.802, 7.841, 3.465], [0.0, 3.921, 4.852], [-7.841, 7.841, 4.852], [0.0, 0.0, 4.852], [-3.921, 3.921, 4.852], [-3.921, 7.841, 4.852], [-0.004, 5.88, 6.249], [-7.841, 9.802, 6.239], [-0.02, 1.959, 6.228], [-3.922, 5.877, 6.248], [-7.837, 5.887, 6.244], [1.939, 1.964, 7.596], [-5.878, 9.823, 7.629], [-5.881, 5.891, 7.647], [-1.963, 1.945, 7.643], [-1.966, 5.871, 7.646], [-9.83, 7.879, 9.006], [-5.876, 7.872, 9.024], [1.931, 3.89, 9.012], [-1.963, 7.836, 9.032], [-1.955, 3.902, 9.042], [-7.863, 7.893, 10.386], [3.886, 3.881, 10.392], [-3.926, 3.882, 10.441], [-3.936, 7.858, 10.473], [0.004, 3.896, 10.461], [-7.633, 5.951, 11.724], [-7.681, 9.794, 11.813], [-3.465, 5.86, 11.753], [-0.407, 1.876, 11.785], [-0.053, 5.858, 11.916], [-5.505, 6.887, 12.73], [-10.032, 9.457, 13.032], [0.6, 3.752, 13.207], [-4.543, 4.074, 13.15], [-5.634, 9.557, 13.327], [-2.073, 2.322, 13.628], [-1.957, 5.564, 13.599], [-8.158, 10.673, 14.12], [-7.275, 6.388, 14.213], [-3.384, 7.88, 14.331], [-9.154, 8.078, 14.7], [-3.159, 4.043, 15.065], [-6.215, 10.228, 15.225], [1.92, 4.266, 15.154], [0.325, 1.711, 15.246], [-5.069, 5.712, 15.313], [-6.539, 8.17, 15.71], [-0.621, 4.332, 15.745], [-9.401, 9.975, 15.906], [-3.31, 6.66, 15.976], [-1.304, 7.029, 16.368], [-8.269, 6.002, 16.355], [-2.368, 2.271, 16.491], [-7.483, 10.876, 16.689], [-6.756, 7.176, 17.551], [-0.763, 3.37, 17.585], [-9.144, 8.634, 17.489], [-3.126, 4.892, 17.316], [1.455, 3.422, 17.445], [-4.499, 7.347, 17.583], [-0.301, 1.354, 18.212], [-6.167, 5.161, 18.049], [-10.479, 7.349, 18.552], [-4.583, 3.551, 18.367], [-6.413, 9.035, 18.593], [-0.265, 5.305, 18.477], [-8.076, 6.77, 19.203], [-2.111, 3.154, 19.246], [-3.933, 8.481, 19.285], [1.826, 4.797, 19.27], [-2.408, 6.746, 19.466], [-8.346, 10.709, 19.519], [-4.246, 4.644, 20.126], [-9.982, 8.533, 20.211], [-5.351, 7.19, 20.337], [0.583, 3.308, 20.199], [-7.829, 8.772, 20.339], [-2.164, 4.938, 20.558], [-6.073, 9.807, 21.227], [-0.253, 5.772, 21.189], [-7.051, 4.965, 21.179], [-1.115, 1.11, 21.166], [-5.294, 5.978, 22.063], [0.822, 1.954, 21.746], [-7.729, 7.572, 22.076], [-1.978, 3.594, 22.151], [-8.848, 10.139, 22.18], [-3.138, 6.191, 22.177], [-10.697, 8.083, 22.944], [-4.833, 3.998, 22.804], [-9.127, 6.281, 23.063], [-3.282, 2.134, 23.06], [-5.056, 7.962, 23.217], [0.646, 3.668, 23.1]]}}, {"contact_face": "(110)", "contact_strains_percent": [1.2, -5.6], "area_angstrom2": 107.6, "formula": "B24Ge63Pd78Si64", "electron_barrier_eV": 0.75, "hole_barrier_eV": 0.29, "interface_energy_J_per_m2": 0.09, "rough_electron_barriers_at_the_semiconductors_upper_and_lower_faces_from_the_field_in_its_middle_eV": [0.61, 0.88], "k_mesh": [4, 2, 1], "largest_force_eV_per_angstrom": 0.061, "relaxation_settled": true, "thickest_mixed_layer_angstrom": 3.1, "contact_atoms": 102, "contact_atoms_over_3.6_angstrom_from_the_semiconductors": 49, "structure_from_the_learned_potential": {"lattice_angstrom": [[-7.841, -3.921, 0.0], [3.921, -11.762, 0.0], [-1.673, -5.844, 36.734]], "species": ["B", "Pd", "Pd", "B", "Pd", "B", "B", "Pd", "Pd", "Pd", "B", "Pd", "Pd", "B", "Pd", "Pd", "Pd", "Pd", "Pd", "Pd", "Pd", "Pd", "Pd", "Si", "Pd", "Si", "Si", "Pd", "Si", "Si", "Si", "Si", "Pd", "Pd", "Ge", "Ge", "Pd", "Pd", "Pd", "Ge", "Ge", "Ge", "Ge", "Ge", "Si", "Si", "Si", "Si", "Si", "Si", "Si", "Ge", "Ge", "Ge", "Ge", "Ge", "Ge", "Ge", "Si", "Si", "Si", "Si", "Si", "Si", "Si", "Ge", "Ge", "Ge", "Ge", "Ge", "Ge", "Ge", "Si", "Si", "Si", "Si", "Si", "Si", "Si", "Ge", "Ge", "Ge", "Ge", "Ge", "Ge", "Ge", "Si", "Si", "Si", "Si", "Si", "Si", "Si", "Ge", "Ge", "Ge", "Ge", "Ge", "Ge", "Ge", "Si", "Si", "Si", "Si", "Si", "Si", "Si", "Ge", "Ge", "Ge", "Ge", "Ge", "Ge", "Ge", "Si", "Si", "Si", "Si", "Si", "Si", "Si", "Ge", "Ge", "Ge", "Ge", "Ge", "Ge", "Ge", "Si", "Si", "Si", "Si", "Si", "Si", "Si", "Ge", "Ge", "Ge", "Ge", "Ge", "Ge", "Ge", "Si", "Si", "Si", "Si", "Si", "Si", "Si", "Pd", "Pd", "Ge", "Pd", "Ge", "Ge", "Pd", "Pd", "Ge", "Si", "Pd", "Ge", "Pd", "Ge", "Pd", "Pd", "Pd", "Pd", "Pd", "Ge", "Pd", "Pd", "Pd", "Pd", "B", "Pd", "B", "Pd", "Pd", "Pd", "Pd", "B", "B", "B", "Pd", "Pd", "Pd", "B", "Pd", "Pd", "Pd", "B", "B", "B", "Pd", "Pd", "Pd", "Pd", "Pd", "Pd", "B", "B", "B", "Pd", "Pd", "Pd", "Pd", "Pd", "Pd", "Pd", "Pd", "Pd", "Pd", "Pd", "Pd", "B", "B", "B", "Pd", "Pd", "Pd", "Pd", "Pd", "Pd", "B", "B", "B", "Pd", "Pd", "Pd"], "cartesian_positions_angstrom": [[-0.298, -4.067, -15.689], [1.075, -11.152, -15.528], [-4.42, -4.585, -15.451], [-1.755, -1.296, -15.481], [-5.618, -9.784, -15.431], [-3.145, -6.587, -15.398], [-4.384, -11.687, -15.434], [0.414, -2.241, -15.017], [-2.151, -12.68, -14.894], [-0.8, -7.286, -14.835], [-5.019, -2.702, -14.672], [-1.202, -10.022, -14.678], [-2.104, -3.301, -14.572], [0.691, -9.17, -14.431], [2.942, -9.526, -14.378], [-3.414, -8.327, -14.264], [-6.762, -3.64, -13.981], [0.24, -4.74, -13.665], [-2.775, -5.747, -13.391], [-3.725, -10.985, -13.398], [-1.51, -0.944, -13.345], [-5.539, -6.629, -13.056], [1.394, -7.539, -13.14], [-5.3, -9.13, -12.972], [-0.225, -13.508, -12.956], [-4.762, -4.279, -12.9], [-1.414, -11.384, -12.733], [0.793, -10.258, -12.588], [-0.713, -6.73, -12.44], [3.243, -10.739, -12.417], [-0.018, -2.603, -12.369], [-2.51, -3.323, -12.25], [-1.71, -8.974, -12.128], [-2.698, -13.248, -11.764], [-3.647, -7.48, -11.577], [-4.862, -12.042, -11.264], [-1.047, -4.708, -11.146], [-4.029, -9.764, -10.724], [-3.886, -5.209, -10.659], [-3.878, -2.554, -10.311], [-0.063, -9.274, -10.245], [0.08, -1.667, -10.136], [-3.995, -14.779, -10.096], [0.073, -6.699, -10.021], [-1.992, -13.768, -9.15], [-2.206, -9.755, -9.16], [-2.117, -5.799, -9.082], [1.962, -9.78, -9.006], [-5.611, -5.78, -9.079], [-5.685, -9.854, -9.074], [-1.961, -1.965, -8.918], [-1.998, -11.744, -7.762], [-2.044, -7.827, -7.695], [-5.826, -7.82, -7.736], [-5.837, -3.911, -7.585], [1.857, -11.744, -7.571], [-1.912, -3.94, -7.566], [2.04, -7.824, -7.576], [-3.943, -7.838, -6.243], [-3.892, -3.911, -6.21], [-0.097, -11.763, -6.244], [-0.025, -7.838, -6.298], [0.076, -3.92, -6.262], [3.904, -11.756, -6.254], [-3.867, -11.774, -6.23], [-3.921, -5.881, -4.852], [0.0, -13.722, -4.852], [0.0, -9.802, -4.852], [0.0, -5.881, -4.852], [0.0, -1.96, -4.852], [-3.921, -13.722, -4.852], [-3.921, -9.802, -4.852], [-1.96, -9.802, -3.465], [-1.96, -5.881, -3.465], [-1.96, -1.96, -3.465], [1.96, -9.802, -3.465], [1.96, -5.881, -3.465], [-5.881, -5.881, -3.465], [-1.96, -13.722, -3.465], [-1.96, -7.841, -2.079], [-1.96, -3.921, -2.079], [1.96, -11.762, -2.079], [1.96, -7.841, -2.079], [-5.881, -7.841, -2.079], [-5.881, -3.921, -2.079], [-1.96, -11.762, -2.079], [0.0, -11.762, -0.693], [0.0, -7.841, -0.693], [0.0, -3.921, -0.693], [0.0, 0.0, -0.693], [-3.921, -11.762, -0.693], [-3.921, -7.841, -0.693], [-3.921, -3.921, -0.693], [0.0, -9.802, 0.693], [0.0, -5.881, 0.693], [0.0, -1.96, 0.693], [-3.921, -13.722, 0.693], [-3.921, -9.802, 0.693], [-3.921, -5.881, 0.693], [0.0, -13.722, 0.693], [-1.96, -1.96, 2.079], [1.96, -9.802, 2.079], [1.96, -5.881, 2.079], [-5.881, -5.881, 2.079], [-1.96, -13.722, 2.079], [-1.96, -9.802, 2.079], [-1.96, -5.881, 2.079], [1.96, -11.762, 3.465], [1.96, -7.841, 3.465], [-5.881, -7.841, 3.465], [-5.881, -3.921, 3.465], [-1.96, -11.762, 3.465], [-1.96, -7.841, 3.465], [-1.96, -3.921, 3.465], [0.0, -3.921, 4.852], [-3.921, -15.682, 4.852], [-3.921, -11.762, 4.852], [-3.921, -7.841, 4.852], [-3.921, -3.921, 4.852], [0.0, -11.762, 4.852], [0.0, -7.841, 4.852], [0.071, -1.947, 6.194], [-3.95, -13.718, 6.266], [-3.907, -9.826, 6.275], [-3.886, -5.879, 6.241], [-0.001, -13.713, 6.225], [-0.028, -9.809, 6.261], [-0.033, -5.894, 6.262], [-1.894, -1.963, 7.512], [-5.832, -5.789, 7.616], [-1.966, -13.7, 7.634], [1.94, -5.926, 7.64], [1.913, -9.837, 7.682], [-1.983, -5.908, 7.708], [-1.957, -9.847, 7.72], [-5.907, -7.804, 8.886], [2.012, -11.856, 8.976], [-1.967, -3.848, 8.963], [-5.758, -3.837, 9.056], [1.719, -7.891, 9.077], [-1.954, -11.821, 9.115], [-2.039, -7.898, 9.123], [-3.847, -15.648, 10.318], [0.018, -3.905, 10.306], [-4.068, -8.007, 10.375], [0.19, -12.558, 10.412], [-3.811, -3.314, 10.436], [-3.807, -11.766, 10.76], [-0.242, -7.684, 10.707], [-5.311, -9.932, 10.82], [1.88, -8.66, 11.519], [0.195, -1.915, 11.619], [-1.59, -11.524, 11.664], [-0.948, -5.602, 11.858], [-4.298, -14.332, 12.247], [1.097, -11.437, 12.435], [-3.224, -4.518, 12.407], [-4.264, -6.784, 12.419], [-2.961, -2.093, 12.578], [1.084, -4.115, 12.602], [-0.438, -9.197, 12.801], [-1.498, -14.352, 12.905], [-4.614, -10.091, 13.076], [0.788, -6.762, 13.425], [-3.528, -12.335, 13.496], [-5.992, -5.41, 13.469], [-2.086, -7.263, 13.564], [-0.927, -2.027, 13.745], [-0.927, -12.048, 13.97], [-2.451, -9.949, 14.277], [1.756, -9.344, 14.301], [-1.132, -4.765, 14.364], [-3.88, -15.152, 14.543], [-5.237, -3.83, 14.615], [-4.735, -8.084, 14.557], [1.118, -4.995, 14.571], [-3.358, -2.911, 14.848], [1.355, -12.074, 15.245], [-3.782, -5.561, 15.209], [-5.049, -10.769, 15.45], [-1.693, -6.436, 15.563], [-3.007, -11.557, 15.69], [-0.266, -1.299, 15.676], [-0.472, -8.432, 15.615], [-1.791, -13.734, 15.752], [0.835, -3.23, 15.749], [2.369, -10.412, 15.919], [0.38, -5.944, 16.315], [-0.958, -11.215, 16.359], [-6.098, -4.69, 16.379], [-4.948, -6.68, 16.545], [1.374, -7.877, 16.603], [0.231, -13.244, 16.621], [-2.892, -7.761, 16.654], [-4.167, -12.963, 16.769], [-1.539, -2.473, 16.828], [-3.262, -10.388, 17.5], [3.268, -11.684, 17.39], [-1.989, -5.158, 17.362], [-0.209, -4.116, 17.569], [-1.452, -9.342, 17.368], [-2.754, -14.591, 17.592], [-5.399, -8.526, 17.539], [1.119, -9.797, 17.531], [-4.097, -3.292, 17.639], [2.094, -7.322, 18.551], [0.807, -12.492, 18.518], [-4.371, -6.056, 18.498], [0.698, -2.434, 18.496], [-0.65, -7.644, 18.337], [-1.939, -12.876, 18.461], [0.373, -5.164, 19.322], [-0.942, -10.371, 19.294], [-6.152, -3.88, 19.326], [-4.884, -9.51, 19.341], [1.63, -10.77, 19.46], [-3.49, -4.351, 19.399], [-1.76, -3.235, 19.618], [-3.062, -8.475, 19.552], [-4.35, -13.712, 19.637], [-2.087, -5.912, 20.241], [-3.503, -11.153, 20.278], [-0.901, -0.664, 20.204], [-0.064, -7.086, 20.25], [-1.374, -12.203, 20.366], [-6.611, -5.654, 20.43], [-5.5, -7.671, 20.582], [1.051, -9.017, 20.602], [-4.226, -2.393, 20.521]]}, "structure_relaxed_in_r2scan": {"lattice_angstrom": [[-7.841, -3.921, 0.0], [3.921, -11.762, 0.0], [-1.672, -5.86, 36.777]], "species": ["B", "Pd", "Pd", "B", "Pd", "B", "B", "Pd", "Pd", "Pd", "B", "Pd", "Pd", "B", "Pd", "Pd", "Pd", "Pd", "Pd", "Pd", "Pd", "Pd", "Pd", "Si", "Pd", "Si", "Si", "Pd", "Si", "Si", "Si", "Si", "Pd", "Pd", "Ge", "Ge", "Pd", "Pd", "Pd", "Ge", "Ge", "Ge", "Ge", "Ge", "Si", "Si", "Si", "Si", "Si", "Si", "Si", "Ge", "Ge", "Ge", "Ge", "Ge", "Ge", "Ge", "Si", "Si", "Si", "Si", "Si", "Si", "Si", "Ge", "Ge", "Ge", "Ge", "Ge", "Ge", "Ge", "Si", "Si", "Si", "Si", "Si", "Si", "Si", "Ge", "Ge", "Ge", "Ge", "Ge", "Ge", "Ge", "Si", "Si", "Si", "Si", "Si", "Si", "Si", "Ge", "Ge", "Ge", "Ge", "Ge", "Ge", "Ge", "Si", "Si", "Si", "Si", "Si", "Si", "Si", "Ge", "Ge", "Ge", "Ge", "Ge", "Ge", "Ge", "Si", "Si", "Si", "Si", "Si", "Si", "Si", "Ge", "Ge", "Ge", "Ge", "Ge", "Ge", "Ge", "Si", "Si", "Si", "Si", "Si", "Si", "Si", "Ge", "Ge", "Ge", "Ge", "Ge", "Ge", "Ge", "Si", "Si", "Si", "Si", "Si", "Si", "Si", "Pd", "Pd", "Ge", "Pd", "Ge", "Ge", "Pd", "Pd", "Ge", "Si", "Pd", "Ge", "Pd", "Ge", "Pd", "Pd", "Pd", "Pd", "Pd", "Ge", "Pd", "Pd", "Pd", "Pd", "B", "Pd", "B", "Pd", "Pd", "Pd", "Pd", "B", "B", "B", "Pd", "Pd", "Pd", "B", "Pd", "Pd", "Pd", "B", "B", "B", "Pd", "Pd", "Pd", "Pd", "Pd", "Pd", "B", "B", "B", "Pd", "Pd", "Pd", "Pd", "Pd", "Pd", "Pd", "Pd", "Pd", "Pd", "Pd", "Pd", "B", "B", "B", "Pd", "Pd", "Pd", "Pd", "Pd", "Pd", "B", "B", "B", "Pd", "Pd", "Pd"], "cartesian_positions_angstrom": [[-0.314, -3.993, -15.709], [1.102, -11.129, -15.598], [-4.414, -4.581, -15.458], [-1.732, -1.266, -15.502], [-5.599, -9.798, -15.458], [-3.136, -6.57, -15.43], [-4.348, -11.703, -15.428], [0.432, -2.176, -14.998], [-2.119, -12.688, -14.891], [-0.786, -7.282, -14.865], [-4.96, -2.692, -14.662], [-1.182, -10.044, -14.704], [-2.096, -3.282, -14.573], [0.704, -9.164, -14.453], [2.967, -9.541, -14.396], [-3.403, -8.346, -14.363], [-6.71, -3.617, -13.947], [0.293, -4.741, -13.694], [-2.782, -5.795, -13.391], [-3.692, -10.985, -13.378], [-1.555, -0.898, -13.373], [-5.568, -6.627, -13.013], [1.431, -7.503, -13.2], [-5.237, -9.102, -13.026], [-0.277, -13.554, -12.866], [-4.729, -4.325, -12.872], [-1.373, -11.362, -12.718], [0.806, -10.25, -12.608], [-0.667, -6.727, -12.468], [3.272, -10.718, -12.415], [-0.061, -2.609, -12.372], [-2.481, -3.328, -12.255], [-1.716, -8.912, -12.197], [-2.735, -13.123, -11.684], [-3.689, -7.502, -11.538], [-4.952, -12.035, -11.242], [-1.096, -4.787, -11.145], [-3.961, -9.816, -10.711], [-3.893, -5.229, -10.622], [-3.906, -2.588, -10.299], [-0.094, -9.291, -10.255], [0.062, -1.604, -10.164], [-4.005, -14.714, -10.076], [0.092, -6.723, -10.022], [-1.994, -13.78, -9.094], [-2.185, -9.776, -9.095], [-2.117, -5.815, -9.061], [1.931, -9.787, -8.984], [-5.64, -5.78, -9.07], [-5.655, -9.87, -9.067], [-1.976, -1.948, -8.932], [-2.001, -11.758, -7.722], [-2.031, -7.824, -7.669], [-5.836, -7.825, -7.741], [-5.848, -3.918, -7.568], [1.855, -11.751, -7.558], [-1.922, -3.931, -7.581], [2.031, -7.828, -7.566], [-3.952, -7.84, -6.239], [-3.89, -3.913, -6.204], [-0.09, -11.766, -6.226], [-0.016, -7.838, -6.28], [0.069, -3.917, -6.265], [3.897, -11.759, -6.24], [-3.878, -11.779, -6.213], [-3.921, -5.881, -4.852], [0.0, -13.722, -4.852], [0.0, -9.802, -4.852], [0.0, -5.881, -4.852], [0.0, -1.96, -4.852], [-3.921, -13.722, -4.852], [-3.921, -9.802, -4.852], [-1.96, -9.802, -3.465], [-1.96, -5.881, -3.465], [-1.96, -1.96, -3.465], [1.96, -9.802, -3.465], [1.96, -5.881, -3.465], [-5.881, -5.881, -3.465], [-1.96, -13.722, -3.465], [-1.96, -7.841, -2.079], [-1.96, -3.921, -2.079], [1.96, -11.762, -2.079], [1.96, -7.841, -2.079], [-5.881, -7.841, -2.079], [-5.881, -3.921, -2.079], [-1.96, -11.762, -2.079], [0.0, -11.762, -0.693], [0.0, -7.841, -0.693], [0.0, -3.921, -0.693], [0.0, 0.0, -0.693], [-3.921, -11.762, -0.693], [-3.921, -7.841, -0.693], [-3.921, -3.921, -0.693], [0.0, -9.802, 0.693], [0.0, -5.881, 0.693], [0.0, -1.96, 0.693], [-3.921, -13.722, 0.693], [-3.921, -9.802, 0.693], [-3.921, -5.881, 0.693], [0.0, -13.722, 0.693], [-1.96, -1.96, 2.079], [1.96, -9.802, 2.079], [1.96, -5.881, 2.079], [-5.881, -5.881, 2.079], [-1.96, -13.722, 2.079], [-1.96, -9.802, 2.079], [-1.96, -5.881, 2.079], [1.96, -11.762, 3.465], [1.96, -7.841, 3.465], [-5.881, -7.841, 3.465], [-5.881, -3.921, 3.465], [-1.96, -11.762, 3.465], [-1.96, -7.841, 3.465], [-1.96, -3.921, 3.465], [0.0, -3.921, 4.852], [-3.921, -15.682, 4.852], [-3.921, -11.762, 4.852], [-3.921, -7.841, 4.852], [-3.921, -3.921, 4.852], [0.0, -11.762, 4.852], [0.0, -7.841, 4.852], [0.062, -1.944, 6.191], [-3.947, -13.719, 6.254], [-3.908, -9.824, 6.264], [-3.894, -5.885, 6.239], [-0.006, -13.71, 6.226], [-0.024, -9.808, 6.244], [-0.036, -5.894, 6.259], [-1.898, -1.949, 7.503], [-5.845, -5.795, 7.609], [-1.974, -13.72, 7.625], [1.946, -5.914, 7.621], [1.915, -9.837, 7.65], [-1.984, -5.907, 7.698], [-1.953, -9.849, 7.689], [-5.911, -7.81, 8.896], [1.993, -11.834, 8.971], [-1.979, -3.84, 8.942], [-5.766, -3.848, 9.056], [1.71, -7.887, 9.049], [-1.97, -11.823, 9.094], [-2.031, -7.915, 9.098], [-3.86, -15.658, 10.3], [-0.003, -3.903, 10.295], [-4.053, -8.039, 10.371], [0.18, -12.58, 10.389], [-3.816, -3.29, 10.402], [-3.838, -11.734, 10.749], [-0.237, -7.695, 10.691], [-5.365, -9.932, 10.807], [1.877, -8.707, 11.47], [0.164, -1.92, 11.614], [-1.603, -11.513, 11.618], [-0.97, -5.621, 11.812], [-4.254, -14.33, 12.266], [1.128, -11.482, 12.41], [-3.256, -4.533, 12.387], [-4.3, -6.801, 12.405], [-2.936, -2.14, 12.548], [1.088, -4.108, 12.61], [-0.444, -9.172, 12.819], [-1.496, -14.356, 12.921], [-4.589, -10.045, 13.051], [0.8, -6.776, 13.392], [-3.506, -12.296, 13.505], [-6.014, -5.394, 13.464], [-2.081, -7.234, 13.566], [-0.937, -1.98, 13.763], [-0.914, -12.042, 13.936], [-2.457, -9.908, 14.305], [1.786, -9.374, 14.242], [-1.124, -4.753, 14.335], [-3.871, -15.122, 14.562], [-5.221, -3.842, 14.624], [-4.742, -8.076, 14.572], [1.112, -5.009, 14.572], [-3.346, -2.907, 14.848], [1.343, -12.064, 15.266], [-3.791, -5.561, 15.201], [-5.072, -10.758, 15.434], [-1.699, -6.403, 15.549], [-3.019, -11.546, 15.687], [-0.275, -1.286, 15.684], [-0.425, -8.418, 15.592], [-1.793, -13.723, 15.774], [0.823, -3.234, 15.767], [2.352, -10.381, 15.932], [0.356, -5.919, 16.341], [-0.969, -11.198, 16.346], [-6.109, -4.691, 16.377], [-4.947, -6.673, 16.557], [1.382, -7.849, 16.64], [0.252, -13.27, 16.634], [-2.852, -7.73, 16.676], [-4.191, -12.93, 16.789], [-1.54, -2.455, 16.851], [-3.25, -10.364, 17.488], [3.253, -11.659, 17.402], [-2.003, -5.137, 17.367], [-0.221, -4.107, 17.604], [-1.431, -9.333, 17.376], [-2.749, -14.599, 17.59], [-5.367, -8.544, 17.508], [1.091, -9.791, 17.56], [-4.11, -3.309, 17.636], [2.124, -7.314, 18.563], [0.797, -12.496, 18.523], [-4.379, -6.06, 18.504], [0.712, -2.43, 18.515], [-0.627, -7.641, 18.342], [-1.945, -12.873, 18.477], [0.405, -5.154, 19.327], [-0.949, -10.394, 19.325], [-6.176, -3.861, 19.334], [-4.892, -9.468, 19.328], [1.645, -10.787, 19.477], [-3.475, -4.345, 19.371], [-1.734, -3.257, 19.628], [-3.034, -8.481, 19.58], [-4.36, -13.703, 19.631], [-2.062, -5.936, 20.206], [-3.491, -11.142, 20.294], [-0.899, -0.69, 20.224], [-0.049, -7.072, 20.26], [-1.34, -12.242, 20.374], [-6.609, -5.654, 20.439], [-5.48, -7.679, 20.594], [1.047, -9.008, 20.618], [-4.203, -2.435, 20.524]]}}, {"contact_face": "(110)", "contact_strains_percent": [1.2, -5.6], "area_angstrom2": 107.6, "formula": "B24Ge63Pd79Si63", "electron_barrier_eV": 0.78, "hole_barrier_eV": 0.26, "interface_energy_J_per_m2": 0.18, "depth_of_the_deepest_atom_whose_bonding_differs_from_the_bulks_angstrom": 4.2, "k_mesh": [6, 2, 1], "largest_force_eV_per_angstrom": 0.105, "relaxation_settled": true, "thickest_mixed_layer_angstrom": 3.9, "contact_atoms": 103, "contact_atoms_over_3.6_angstrom_from_the_semiconductors": 42, "structure_from_the_learned_potential": {"lattice_angstrom": [[3.921, 3.921, 0.0], [-15.682, 11.762, 0.0], [4.195, -3.963, 37.046]], "species": ["B", "Pd", "Pd", "B", "Pd", "B", "Pd", "Pd", "Pd", "Pd", "Pd", "Pd", "B", "B", "Pd", "B", "Pd", "Pd", "Si", "Pd", "Pd", "Si", "Pd", "Si", "Pd", "Pd", "Si", "Pd", "Si", "Pd", "Pd", "Pd", "Pd", "Pd", "Si", "Si", "Pd", "Pd", "Ge", "Ge", "Ge", "Ge", "Ge", "Ge", "Ge", "Si", "Si", "Si", "Si", "Si", "Si", "Si", "Ge", "Ge", "Ge", "Ge", "Ge", "Ge", "Ge", "Si", "Si", "Si", "Si", "Si", "Si", "Si", "Ge", "Ge", "Ge", "Ge", "Ge", "Ge", "Ge", "Si", "Si", "Si", "Si", "Si", "Si", "Si", "Ge", "Ge", "Ge", "Ge", "Ge", "Ge", "Ge", "Si", "Si", "Si", "Si", "Si", "Si", "Si", "Ge", "Ge", "Ge", "Ge", "Ge", "Ge", "Ge", "Si", "Si", "Si", "Si", "Si", "Si", "Si", "Ge", "Ge", "Ge", "Ge", "Ge", "Ge", "Ge", "Si", "Si", "Si", "Si", "Si", "Si", "Si", "Ge", "Ge", "Ge", "Ge", "Ge", "Ge", "Ge", "Si", "Si", "Si", "Si", "Si", "Si", "Si", "Ge", "Ge", "Ge", "Ge", "Ge", "Ge", "Ge", "Pd", "Ge", "Si", "Si", "Si", "Pd", "Si", "Pd", "Pd", "Pd", "Pd", "Ge", "Ge", "Pd", "Si", "Pd", "Si", "Pd", "Ge", "Pd", "Ge", "Ge", "Ge", "Si", "Pd", "Pd", "Pd", "Pd", "Pd", "Pd", "Pd", "Pd", "B", "B", "B", "Pd", "Pd", "Pd", "Pd", "B", "B", "Pd", "Pd", "B", "Pd", "Pd", "Pd", "B", "B", "B", "Pd", "Pd", "Pd", "Pd", "Pd", "Pd", "Pd", "Pd", "Pd", "B", "B", "B", "Pd", "Pd", "Pd", "Pd", "Pd", "Pd", "B", "B", "B", "Pd", "Pd", "Pd", "Pd", "Pd", "Pd", "Pd", "Pd", "Pd", "B", "B", "B", "Pd", "Pd", "Pd"], "cartesian_positions_angstrom": [[2.892, 2.718, -15.81], [-11.109, 9.085, -15.997], [-6.195, 5.122, -15.894], [-2.406, 6.866, -15.806], [-1.199, 1.02, -15.632], [-7.464, 10.72, -15.84], [-11.176, 13.146, -15.217], [-5.734, 9.045, -15.21], [-7.721, 7.212, -15.076], [-0.005, 5.001, -14.732], [-12.801, 10.961, -15.207], [-2.306, 3.446, -14.778], [-10.686, 10.804, -14.733], [-5.601, 6.965, -14.749], [1.438, 1.437, -14.573], [-0.257, 2.793, -14.641], [-3.742, 5.83, -14.496], [-8.794, 9.843, -14.361], [1.866, 3.631, -13.754], [-6.451, 11.362, -14.029], [-1.443, 7.395, -13.832], [-10.051, 14.335, -13.312], [-10.125, 11.914, -12.971], [-4.622, 9.936, -13.2], [-1.091, 1.749, -12.896], [-11.677, 9.616, -12.926], [-1.959, 5.212, -13.079], [-6.148, 6.107, -12.916], [0.491, 6.52, -12.764], [-6.743, 8.87, -12.588], [-3.905, 7.82, -12.31], [0.095, 4.159, -12.08], [3.36, 2.062, -12.709], [-14.616, 12.09, -11.806], [-7.973, 11.138, -12.267], [-12.231, 11.695, -11.624], [-9.139, 7.561, -11.504], [-2.571, 4.05, -11.104], [-0.045, 2.2, -10.472], [-3.883, 9.536, -10.518], [-4.049, 6.014, -10.649], [-7.876, 9.566, -10.417], [-11.749, 9.694, -10.39], [-11.722, 14.094, -10.358], [0.031, 5.875, -10.252], [-5.865, 9.762, -9.122], [-5.876, 5.854, -9.088], [1.94, 2.062, -9.067], [-1.9, 2.004, -8.951], [-2.072, 5.922, -9.105], [-9.799, 9.743, -9.023], [-9.792, 13.675, -9.028], [-5.889, 7.818, -7.678], [-13.696, 11.792, -7.691], [-9.802, 7.78, -7.645], [-1.97, 3.992, -7.614], [-1.973, 7.852, -7.65], [1.978, 3.946, -7.573], [-9.813, 11.729, -7.621], [-7.837, 11.75, -6.248], [-3.938, 7.84, -6.26], [-7.84, 7.833, -6.258], [-0.007, 3.938, -6.23], [-3.934, 3.924, -6.246], [-11.775, 11.763, -6.247], [0.043, 0.003, -6.247], [-11.762, 9.802, -4.852], [-7.841, 5.881, -4.852], [-7.841, 9.802, -4.852], [0.0, 5.881, -4.852], [-3.921, 5.881, -4.852], [-11.762, 13.722, -4.852], [0.0, 1.96, -4.852], [-5.881, 9.802, -3.465], [-1.96, 5.881, -3.465], [-5.881, 5.881, -3.465], [1.96, 1.96, -3.465], [-1.96, 1.96, -3.465], [-9.802, 9.802, -3.465], [-9.802, 13.722, -3.465], [-9.802, 7.841, -2.079], [-1.96, 7.841, -2.079], [-5.881, 7.841, -2.079], [1.96, 3.921, -2.079], [-1.96, 3.921, -2.079], [-9.802, 11.762, -2.079], [-13.722, 11.762, -2.079], [-3.921, 7.841, -0.693], [0.0, 3.921, -0.693], [-3.921, 3.921, -0.693], [-11.762, 11.762, -0.693], [0.0, 0.0, -0.693], [-7.841, 7.841, -0.693], [-7.841, 11.762, -0.693], [-7.841, 5.881, 0.693], [0.0, 5.881, 0.693], [-3.921, 5.881, 0.693], [-11.762, 13.722, 0.693], [0.0, 1.96, 0.693], [-7.841, 9.802, 0.693], [-11.762, 9.802, 0.693], [-1.96, 5.881, 2.079], [1.96, 1.96, 2.079], [-1.96, 1.96, 2.079], [-9.802, 9.802, 2.079], [-9.802, 13.722, 2.079], [-5.881, 5.881, 2.079], [-5.881, 9.802, 2.079], [-1.96, 7.841, 3.465], [1.96, 3.921, 3.465], [-1.96, 3.921, 3.465], [-9.802, 11.762, 3.465], [-13.722, 11.762, 3.465], [-5.881, 7.841, 3.465], [-9.802, 7.841, 3.465], [0.0, 3.921, 4.852], [-11.762, 11.762, 4.852], [0.0, 0.0, 4.852], [-7.841, 7.841, 4.852], [-7.841, 11.762, 4.852], [-3.921, 3.921, 4.852], [-3.921, 7.841, 4.852], [0.019, 5.888, 6.251], [-11.768, 13.728, 6.192], [-0.026, 1.957, 6.296], [-7.811, 9.794, 6.211], [-11.774, 9.799, 6.288], [-3.876, 5.877, 6.233], [-7.863, 5.877, 6.23], [2.013, 2.02, 7.616], [-5.871, 5.935, 7.587], [-5.889, 9.771, 7.646], [-9.731, 9.772, 7.632], [-9.887, 13.742, 7.654], [-1.928, 5.893, 7.68], [-2.015, 2.026, 7.736], [-9.708, 11.732, 8.973], [-13.753, 11.828, 9.004], [-9.572, 7.804, 8.993], [-2.071, 7.953, 9.021], [1.715, 3.941, 9.071], [-5.857, 7.831, 9.087], [-1.926, 3.961, 9.235], [-3.851, 6.082, 9.395], [-11.799, 10.852, 10.174], [-7.773, 12.289, 10.348], [-4.156, 3.94, 10.539], [0.169, 0.924, 10.422], [-4.022, 8.628, 10.574], [-7.663, 7.256, 10.598], [-0.059, 3.4, 10.756], [2.656, 3.08, 11.188], [-6.088, 10.715, 11.257], [-9.994, 11.792, 11.568], [-3.624, 6.392, 11.849], [-10.74, 14.26, 11.991], [0.46, 6.133, 12.01], [1.187, 1.529, 12.467], [-12.203, 9.851, 12.535], [-5.288, 4.386, 12.68], [-7.83, 8.741, 12.497], [-1.542, 3.701, 12.8], [-7.091, 6.04, 12.786], [-5.378, 8.696, 12.806], [-7.915, 11.187, 12.932], [1.562, 4.299, 13.132], [-11.552, 11.97, 13.323], [-1.88, 6.077, 13.56], [-12.486, 14.072, 13.796], [-5.55, 11.04, 14.016], [-14.017, 11.61, 14.146], [-3.661, 3.863, 14.41], [-4.727, 6.537, 14.116], [0.311, 2.536, 14.432], [-9.967, 10.414, 14.366], [-1.792, 2.575, 14.866], [-12.206, 10.379, 14.75], [-6.837, 6.54, 14.811], [-2.62, 8.374, 15.051], [-7.864, 12.265, 15.168], [2.583, 4.427, 15.4], [-6.209, 8.477, 15.263], [-1.167, 6.631, 15.618], [-11.658, 14.515, 15.778], [-11.548, 12.259, 15.68], [-1.117, 4.406, 15.699], [-6.43, 10.605, 15.826], [-4.3, 10.177, 16.306], [0.858, 6.14, 16.484], [-9.583, 14.003, 16.381], [-4.328, 7.894, 16.308], [0.827, 3.881, 16.568], [-9.567, 11.671, 16.388], [-3.062, 6.072, 16.481], [2.134, 2.029, 16.645], [-8.251, 9.887, 16.526], [-4.874, 4.011, 17.317], [-15.282, 11.682, 17.6], [-10.063, 7.876, 17.46], [-5.729, 6.592, 17.257], [-0.488, 2.474, 17.528], [-10.981, 10.377, 17.451], [-7.991, 8.155, 17.69], [-2.852, 4.321, 17.681], [-13.226, 11.947, 17.739], [-6.225, 9.12, 18.322], [-1.024, 5.101, 18.345], [-11.529, 12.945, 18.436], [-3.58, 8.126, 18.297], [1.698, 4.145, 18.504], [-8.843, 12.006, 18.365], [-5.892, 5.409, 19.109], [-0.532, 1.286, 19.338], [-11.074, 9.233, 19.191], [-7.795, 6.767, 19.163], [-2.696, 2.915, 19.209], [-13.132, 10.59, 19.341], [-8.87, 9.288, 19.532], [-3.812, 5.434, 19.566], [-14.122, 13.121, 19.78], [-6.869, 11.256, 20.144], [-1.578, 7.132, 19.971], [-11.998, 14.911, 20.39], [-5.401, 9.598, 20.276], [-0.103, 5.568, 20.29], [-10.635, 13.241, 20.314], [-5.314, 7.47, 20.533], [-0.201, 3.32, 20.402], [-10.704, 11.003, 20.482]]}, "structure_relaxed_in_r2scan": {"lattice_angstrom": [[3.921, 3.921, 0.0], [-15.682, 11.762, 0.0], [4.179, -3.9, 37.053]], "species": ["B", "Pd", "Pd", "B", "Pd", "B", "Pd", "Pd", "Pd", "Pd", "Pd", "Pd", "B", "B", "Pd", "B", "Pd", "Pd", "Si", "Pd", "Pd", "Si", "Pd", "Si", "Pd", "Pd", "Si", "Pd", "Si", "Pd", "Pd", "Pd", "Pd", "Pd", "Si", "Si", "Pd", "Pd", "Ge", "Ge", "Ge", "Ge", "Ge", "Ge", "Ge", "Si", "Si", "Si", "Si", "Si", "Si", "Si", "Ge", "Ge", "Ge", "Ge", "Ge", "Ge", "Ge", "Si", "Si", "Si", "Si", "Si", "Si", "Si", "Ge", "Ge", "Ge", "Ge", "Ge", "Ge", "Ge", "Si", "Si", "Si", "Si", "Si", "Si", "Si", "Ge", "Ge", "Ge", "Ge", "Ge", "Ge", "Ge", "Si", "Si", "Si", "Si", "Si", "Si", "Si", "Ge", "Ge", "Ge", "Ge", "Ge", "Ge", "Ge", "Si", "Si", "Si", "Si", "Si", "Si", "Si", "Ge", "Ge", "Ge", "Ge", "Ge", "Ge", "Ge", "Si", "Si", "Si", "Si", "Si", "Si", "Si", "Ge", "Ge", "Ge", "Ge", "Ge", "Ge", "Ge", "Si", "Si", "Si", "Si", "Si", "Si", "Si", "Ge", "Ge", "Ge", "Ge", "Ge", "Ge", "Ge", "Pd", "Ge", "Si", "Si", "Si", "Pd", "Si", "Pd", "Pd", "Pd", "Pd", "Ge", "Ge", "Pd", "Si", "Pd", "Si", "Pd", "Ge", "Pd", "Ge", "Ge", "Ge", "Si", "Pd", "Pd", "Pd", "Pd", "Pd", "Pd", "Pd", "Pd", "B", "B", "B", "Pd", "Pd", "Pd", "Pd", "B", "B", "Pd", "Pd", "B", "Pd", "Pd", "Pd", "B", "B", "B", "Pd", "Pd", "Pd", "Pd", "Pd", "Pd", "Pd", "Pd", "Pd", "B", "B", "B", "Pd", "Pd", "Pd", "Pd", "Pd", "Pd", "B", "B", "B", "Pd", "Pd", "Pd", "Pd", "Pd", "Pd", "Pd", "Pd", "Pd", "B", "B", "B", "Pd", "Pd", "Pd"], "cartesian_positions_angstrom": [[2.943, 2.742, -15.776], [-11.282, 9.004, -16.043], [-6.134, 5.115, -15.925], [-2.395, 6.853, -15.778], [-1.186, 1.026, -15.689], [-7.465, 10.686, -15.811], [-11.141, 13.16, -15.202], [-5.74, 9.078, -15.207], [-7.689, 7.209, -15.149], [0.018, 5.057, -14.699], [-12.741, 10.974, -15.125], [-2.279, 3.491, -14.745], [-10.653, 10.646, -14.674], [-5.608, 6.991, -14.768], [1.432, 1.404, -14.596], [-0.24, 2.804, -14.606], [-3.746, 5.859, -14.449], [-8.744, 9.822, -14.296], [1.886, 3.582, -13.808], [-6.41, 11.416, -14.04], [-1.421, 7.382, -13.83], [-10.092, 14.28, -13.304], [-10.142, 11.841, -12.941], [-4.599, 9.957, -13.235], [-1.125, 1.719, -12.928], [-11.726, 9.563, -12.895], [-1.972, 5.213, -13.038], [-6.169, 6.098, -12.964], [0.489, 6.523, -12.7], [-6.669, 8.883, -12.591], [-3.918, 7.843, -12.265], [0.105, 4.09, -12.09], [3.34, 2.002, -12.655], [-14.665, 12.074, -11.838], [-7.915, 11.095, -12.25], [-12.296, 11.657, -11.631], [-9.044, 7.629, -11.565], [-2.53, 4.034, -11.059], [-0.05, 2.136, -10.444], [-3.905, 9.608, -10.502], [-3.982, 6.047, -10.595], [-7.849, 9.579, -10.379], [-11.776, 9.714, -10.355], [-11.752, 14.197, -10.318], [0.054, 5.808, -10.245], [-5.864, 9.751, -9.061], [-5.867, 5.866, -9.095], [1.92, 2.078, -9.03], [-1.886, 1.99, -8.934], [-2.028, 5.936, -9.066], [-9.796, 9.738, -9.023], [-9.83, 13.678, -9.02], [-5.886, 7.807, -7.643], [-13.698, 11.792, -7.68], [-9.81, 7.785, -7.63], [-1.972, 3.985, -7.609], [-1.972, 7.872, -7.638], [1.973, 3.947, -7.539], [-9.826, 11.725, -7.622], [-7.849, 11.749, -6.246], [-3.93, 7.84, -6.246], [-7.846, 7.832, -6.244], [-0.014, 3.939, -6.218], [-3.933, 3.927, -6.238], [-11.776, 11.761, -6.239], [0.042, 0.003, -6.23], [-11.762, 9.802, -4.852], [-7.841, 5.881, -4.852], [-7.841, 9.802, -4.852], [0.0, 5.881, -4.852], [-3.921, 5.881, -4.852], [-11.762, 13.722, -4.852], [0.0, 1.96, -4.852], [-5.881, 9.802, -3.465], [-1.96, 5.881, -3.465], [-5.881, 5.881, -3.465], [1.96, 1.96, -3.465], [-1.96, 1.96, -3.465], [-9.802, 9.802, -3.465], [-9.802, 13.722, -3.465], [-9.802, 7.841, -2.079], [-1.96, 7.841, -2.079], [-5.881, 7.841, -2.079], [1.96, 3.921, -2.079], [-1.96, 3.921, -2.079], [-9.802, 11.762, -2.079], [-13.722, 11.762, -2.079], [-3.921, 7.841, -0.693], [0.0, 3.921, -0.693], [-3.921, 3.921, -0.693], [-11.762, 11.762, -0.693], [0.0, 0.0, -0.693], [-7.841, 7.841, -0.693], [-7.841, 11.762, -0.693], [-7.841, 5.881, 0.693], [0.0, 5.881, 0.693], [-3.921, 5.881, 0.693], [-11.762, 13.722, 0.693], [0.0, 1.96, 0.693], [-7.841, 9.802, 0.693], [-11.762, 9.802, 0.693], [-1.96, 5.881, 2.079], [1.96, 1.96, 2.079], [-1.96, 1.96, 2.079], [-9.802, 9.802, 2.079], [-9.802, 13.722, 2.079], [-5.881, 5.881, 2.079], [-5.881, 9.802, 2.079], [-1.96, 7.841, 3.465], [1.96, 3.921, 3.465], [-1.96, 3.921, 3.465], [-9.802, 11.762, 3.465], [-13.722, 11.762, 3.465], [-5.881, 7.841, 3.465], [-9.802, 7.841, 3.465], [0.0, 3.921, 4.852], [-11.762, 11.762, 4.852], [0.0, 0.0, 4.852], [-7.841, 7.841, 4.852], [-7.841, 11.762, 4.852], [-3.921, 3.921, 4.852], [-3.921, 7.841, 4.852], [0.011, 5.882, 6.248], [-11.756, 13.731, 6.183], [-0.012, 1.956, 6.29], [-7.813, 9.79, 6.205], [-11.757, 9.8, 6.298], [-3.873, 5.868, 6.21], [-7.854, 5.879, 6.222], [2.035, 2.021, 7.6], [-5.854, 5.91, 7.551], [-5.885, 9.759, 7.622], [-9.713, 9.774, 7.646], [-9.878, 13.77, 7.639], [-1.942, 5.875, 7.665], [-2.006, 2.015, 7.711], [-9.662, 11.761, 8.964], [-13.735, 11.844, 9.002], [-9.571, 7.778, 8.989], [-2.078, 7.93, 8.978], [1.748, 3.943, 9.065], [-5.827, 7.804, 9.038], [-1.888, 3.927, 9.202], [-3.827, 6.089, 9.443], [-11.746, 10.854, 10.099], [-7.768, 12.346, 10.35], [-4.109, 3.914, 10.44], [0.158, 0.912, 10.398], [-3.978, 8.642, 10.535], [-7.627, 7.19, 10.52], [-0.035, 3.4, 10.769], [2.678, 3.042, 11.166], [-6.089, 10.878, 11.296], [-9.994, 11.801, 11.562], [-3.9, 6.302, 11.924], [-10.702, 14.292, 11.982], [0.271, 6.158, 12.017], [1.152, 1.563, 12.497], [-12.122, 9.816, 12.525], [-5.303, 4.218, 12.615], [-7.844, 8.73, 12.363], [-1.612, 3.663, 12.781], [-6.907, 6.066, 12.651], [-5.397, 8.639, 12.689], [-7.944, 11.134, 12.967], [1.466, 4.258, 13.028], [-11.549, 11.976, 13.318], [-2.043, 6.035, 13.587], [-12.504, 14.054, 13.781], [-5.439, 10.86, 13.974], [-14.039, 11.596, 14.131], [-3.752, 3.846, 14.426], [-4.828, 6.686, 14.376], [0.309, 2.531, 14.524], [-9.935, 10.501, 14.493], [-1.823, 2.596, 14.883], [-12.182, 10.388, 14.706], [-6.993, 6.594, 14.674], [-2.627, 8.4, 14.982], [-7.802, 12.279, 15.121], [2.504, 4.428, 15.315], [-6.414, 8.447, 15.6], [-1.2, 6.626, 15.639], [-11.683, 14.562, 15.727], [-11.625, 12.268, 15.73], [-1.188, 4.407, 15.734], [-6.423, 10.647, 15.783], [-4.292, 10.143, 16.289], [0.818, 6.108, 16.488], [-9.58, 13.974, 16.325], [-4.35, 7.86, 16.276], [0.801, 3.885, 16.565], [-9.575, 11.726, 16.408], [-3.044, 6.132, 16.565], [2.167, 2.097, 16.72], [-8.211, 10.073, 16.718], [-4.862, 4.042, 17.297], [-15.223, 11.73, 17.523], [-9.96, 7.958, 17.413], [-5.734, 6.57, 17.461], [-0.505, 2.462, 17.52], [-10.997, 10.438, 17.532], [-7.844, 8.123, 17.498], [-2.906, 4.467, 17.822], [-13.13, 11.903, 17.597], [-6.224, 9.179, 18.452], [-1.005, 5.121, 18.398], [-11.544, 13.015, 18.468], [-3.613, 8.208, 18.289], [1.707, 4.132, 18.508], [-8.826, 12.124, 18.431], [-5.9, 5.374, 19.21], [-0.528, 1.278, 19.326], [-10.963, 9.218, 19.182], [-7.888, 6.883, 19.17], [-2.682, 2.914, 19.168], [-13.201, 10.732, 19.355], [-8.85, 9.407, 19.573], [-3.817, 5.416, 19.62], [-14.153, 13.22, 19.778], [-6.807, 11.323, 20.178], [-1.636, 7.184, 19.963], [-11.994, 14.956, 20.395], [-5.352, 9.585, 20.395], [-0.107, 5.665, 20.331], [-10.626, 13.288, 20.33], [-5.404, 7.375, 20.58], [-0.201, 3.404, 20.454], [-10.779, 11.068, 20.51]]}}, {"contact_face": "(310)", "contact_strains_percent": [3.2, -3.1], "area_angstrom2": 107.6, "formula": "B31Ge56Pd89Si63", "electron_barrier_eV": 0.69, "hole_barrier_eV": 0.35, "interface_energy_J_per_m2": 0.29, "rough_electron_barriers_at_the_semiconductors_upper_and_lower_faces_from_the_field_in_its_middle_eV": [0.64, 0.74], "depth_of_the_deepest_atom_whose_bonding_differs_from_the_bulks_angstrom": 4.3, "k_mesh": [6, 2, 1], "largest_force_eV_per_angstrom": 0.081, "relaxation_settled": true, "thickest_mixed_layer_angstrom": 3.0, "contact_atoms": 120, "contact_atoms_over_3.6_angstrom_from_the_semiconductors": 71, "structure_from_the_learned_potential": {"lattice_angstrom": [[3.921, 3.921, 0.0], [-15.682, 11.762, 0.0], [0.241, -3.289, 37.349]], "species": ["B", "B", "Pd", "Pd", "Pd", "B", "Pd", "Pd", "Pd", "B", "Pd", "Pd", "Pd", "B", "B", "Pd", "Pd", "Pd", "Si", "Pd", "Pd", "Pd", "Si", "Si", "Pd", "Si", "Pd", "Si", "Si", "Si", "Si", "Pd", "Pd", "Pd", "Ge", "Pd", "Ge", "Pd", "Ge", "Ge", "Ge", "Ge", "Ge", "Si", "Si", "Si", "Si", "Si", "Si", "Si", "Ge", "Ge", "Ge", "Ge", "Ge", "Ge", "Ge", "Si", "Si", "Si", "Si", "Si", "Si", "Si", "Ge", "Ge", "Ge", "Ge", "Ge", "Ge", "Ge", "Si", "Si", "Si", "Si", "Si", "Si", "Si", "Ge", "Ge", "Ge", "Ge", "Ge", "Ge", "Ge", "Si", "Si", "Si", "Si", "Si", "Si", "Si", "Ge", "Ge", "Ge", "Ge", "Ge", "Ge", "Ge", "Si", "Si", "Si", "Si", "Si", "Si", "Si", "Ge", "Ge", "Ge", "Ge", "Ge", "Ge", "Ge", "Si", "Si", "Si", "Si", "Si", "Si", "Si", "Ge", "Ge", "Ge", "Ge", "Ge", "Ge", "Ge", "Si", "Si", "Si", "Si", "Si", "Si", "Si", "Ge", "Ge", "Ge", "Ge", "Ge", "Ge", "Pd", "Ge", "Si", "Si", "Si", "Si", "Pd", "Si", "Pd", "Si", "Pd", "Pd", "Pd", "Pd", "Pd", "Pd", "Pd", "Pd", "Pd", "B", "B", "Pd", "B", "Pd", "Pd", "Pd", "Pd", "Pd", "Pd", "B", "B", "B", "B", "Pd", "Pd", "Pd", "Pd", "Pd", "Pd", "B", "B", "Pd", "Pd", "Pd", "Pd", "Pd", "Pd", "Pd", "Pd", "B", "B", "Pd", "Pd", "Pd", "Pd", "Pd", "Pd", "B", "B", "B", "B", "Pd", "Pd", "Pd", "Pd", "Pd", "Pd", "B", "B", "Pd", "Pd", "Pd", "Pd", "Pd", "Pd", "Pd", "Pd", "B", "B", "Pd", "Pd", "Pd", "Pd", "Pd", "Pd", "B", "B", "B", "B", "Pd", "Pd", "Pd", "Pd", "Pd", "Pd", "B", "B", "Pd", "Pd"], "cartesian_positions_angstrom": [[-12.095, 11.43, -15.723], [-4.137, 5.891, -15.662], [-12.597, 9.417, -15.898], [-4.596, 3.828, -15.659], [-2.081, 5.31, -15.223], [0.77, 1.593, -14.995], [-7.132, 11.322, -15.067], [0.818, 5.448, -15.047], [-10.374, 10.889, -14.65], [-6.177, 5.384, -14.46], [-8.508, 8.747, -14.523], [-0.649, 3.06, -14.306], [3.358, 4.071, -14.037], [-6.481, 9.481, -14.321], [-9.816, 12.915, -14.245], [-4.377, 9.757, -13.778], [-6.072, 7.506, -13.686], [-13.239, 10.971, -13.674], [-3.097, 3.437, -13.699], [-4.167, 5.651, -13.472], [-2.134, 7.532, -13.219], [1.628, 1.957, -13.104], [-6.187, 11.547, -12.944], [1.109, 4.348, -12.974], [-11.325, 12.966, -12.762], [-1.364, 5.13, -12.868], [-8.516, 12.302, -12.666], [-11.311, 10.629, -12.287], [-14.94, 11.606, -12.085], [-7.803, 7.539, -12.004], [-4.187, 7.808, -11.976], [-9.122, 9.656, -12.01], [-6.285, 9.44, -11.714], [-1.85, 3.014, -11.619], [-4.341, 3.731, -11.402], [2.486, 4.121, -11.066], [0.356, 2.174, -10.738], [-0.115, 5.281, -10.715], [-11.647, 13.709, -10.42], [-3.857, 9.7, -10.378], [-4.002, 5.95, -10.327], [-11.776, 9.424, -10.202], [-7.85, 10.774, -10.197], [-2.176, 1.907, -9.256], [-1.862, 5.819, -9.164], [-9.75, 9.841, -8.993], [-5.861, 9.854, -9.073], [-13.645, 13.77, -9.056], [-9.815, 13.736, -8.924], [-5.894, 5.863, -8.922], [-1.991, 3.865, -7.744], [1.955, 3.968, -7.67], [-9.7, 7.862, -7.607], [-1.936, 7.752, -7.65], [-5.905, 7.885, -7.637], [-9.857, 11.775, -7.556], [-13.728, 11.811, -7.622], [-7.818, 11.768, -6.26], [-3.91, 7.838, -6.267], [-7.803, 7.848, -6.2], [-0.034, 3.907, -6.297], [-3.902, 3.906, -6.263], [-11.801, 11.766, -6.202], [-0.021, 0.018, -6.253], [-11.762, 9.802, -4.852], [-7.841, 5.881, -4.852], [-7.841, 9.802, -4.852], [0.0, 5.881, -4.852], [-3.921, 5.881, -4.852], [-11.762, 13.722, -4.852], [0.0, 1.96, -4.852], [-5.881, 9.802, -3.465], [-1.96, 5.881, -3.465], [-5.881, 5.881, -3.465], [1.96, 1.96, -3.465], [-1.96, 1.96, -3.465], [-9.802, 9.802, -3.465], [-9.802, 13.722, -3.465], [-9.802, 7.841, -2.079], [-1.96, 7.841, -2.079], [-5.881, 7.841, -2.079], [1.96, 3.921, -2.079], [-1.96, 3.921, -2.079], [-9.802, 11.762, -2.079], [-13.722, 11.762, -2.079], [-3.921, 7.841, -0.693], [0.0, 3.921, -0.693], [-3.921, 3.921, -0.693], [-11.762, 11.762, -0.693], [0.0, 0.0, -0.693], [-7.841, 7.841, -0.693], [-7.841, 11.762, -0.693], [-7.841, 5.881, 0.693], [0.0, 5.881, 0.693], [-3.921, 5.881, 0.693], [-11.762, 13.722, 0.693], [0.0, 1.96, 0.693], [-7.841, 9.802, 0.693], [-11.762, 9.802, 0.693], [-1.96, 5.881, 2.079], [1.96, 1.96, 2.079], [-1.96, 1.96, 2.079], [-9.802, 9.802, 2.079], [-9.802, 13.722, 2.079], [-5.881, 5.881, 2.079], [-5.881, 9.802, 2.079], [-1.96, 7.841, 3.465], [1.96, 3.921, 3.465], [-1.96, 3.921, 3.465], [-9.802, 11.762, 3.465], [-13.722, 11.762, 3.465], [-5.881, 7.841, 3.465], [-9.802, 7.841, 3.465], [0.0, 3.921, 4.852], [-11.762, 11.762, 4.852], [0.0, 0.0, 4.852], [-7.841, 7.841, 4.852], [-7.841, 11.762, 4.852], [-3.921, 3.921, 4.852], [-3.921, 7.841, 4.852], [0.025, 5.877, 6.24], [-11.735, 13.737, 6.303], [0.044, 1.946, 6.28], [-7.955, 9.808, 6.263], [-11.808, 9.795, 6.266], [-3.851, 5.885, 6.177], [-7.84, 5.87, 6.185], [-5.824, 5.888, 7.502], [-5.916, 9.768, 7.55], [-1.948, 5.865, 7.616], [-1.938, 1.918, 7.64], [-13.688, 13.736, 7.75], [-9.919, 9.843, 7.747], [-9.795, 13.695, 7.782], [-1.854, 7.881, 8.857], [-6.029, 7.803, 8.881], [-1.951, 3.896, 8.962], [-9.989, 7.754, 8.976], [1.916, 3.942, 9.138], [-13.376, 11.784, 9.152], [-3.983, 9.704, 9.227], [-10.064, 11.77, 9.299], [-7.905, 10.693, 10.212], [-3.842, 4.042, 10.399], [-0.108, 3.98, 10.466], [-4.436, 7.896, 10.731], [1.17, 1.651, 10.837], [-8.654, 8.44, 10.834], [-10.357, 14.265, 10.975], [3.41, 3.864, 11.052], [-11.846, 11.806, 11.096], [-2.238, 8.461, 11.202], [-6.659, 7.318, 11.265], [-0.558, 6.113, 11.785], [-8.964, 12.062, 11.744], [-3.722, 5.951, 11.836], [-2.108, 3.781, 12.339], [-10.368, 9.583, 12.168], [-7.422, 9.798, 12.504], [-12.542, 10.207, 12.456], [1.272, 5.751, 12.644], [0.703, 3.732, 12.663], [-4.8, 4.378, 12.812], [-0.734, 1.321, 12.971], [-12.436, 14.138, 12.993], [-4.733, 8.407, 13.038], [-8.809, 7.346, 13.015], [-13.978, 11.856, 13.334], [-6.178, 5.946, 13.608], [-9.445, 11.001, 13.592], [-6.814, 8.035, 13.591], [1.283, 2.088, 13.85], [-1.636, 5.134, 14.074], [-2.218, 7.141, 13.901], [-9.93, 13.154, 13.965], [-11.522, 10.904, 14.214], [-7.482, 11.893, 14.287], [0.391, 5.9, 14.504], [-3.674, 4.784, 14.498], [-3.67, 8.975, 14.929], [-11.314, 14.759, 14.793], [-8.937, 9.49, 14.953], [-0.964, 3.399, 15.026], [-5.989, 9.534, 15.122], [2.038, 3.64, 15.201], [-7.541, 7.18, 15.536], [0.501, 1.178, 15.594], [-4.593, 7.219, 15.713], [-12.334, 13.09, 15.74], [-9.893, 7.733, 15.769], [-1.95, 1.803, 16.009], [-5.977, 4.726, 16.305], [-13.775, 10.645, 16.364], [-9.751, 11.728, 16.376], [-1.832, 5.788, 16.349], [-11.268, 9.402, 16.694], [-3.286, 3.461, 16.895], [-3.966, 5.501, 16.764], [-11.823, 11.438, 16.928], [-6.64, 8.563, 17.068], [1.265, 2.655, 17.163], [0.641, 4.716, 17.294], [-7.234, 10.67, 17.21], [-0.807, 2.368, 17.729], [-8.757, 8.32, 17.616], [-4.636, 9.35, 17.604], [3.23, 3.436, 17.685], [-0.745, 6.339, 18.12], [-8.57, 12.217, 18.085], [-6.095, 6.844, 18.186], [-13.846, 12.721, 18.28], [-3.221, 6.936, 18.335], [-11.069, 12.871, 18.49], [-4.8, 4.533, 18.827], [-12.583, 10.35, 18.888], [-1.748, 4.752, 19.121], [-9.688, 10.637, 19.009], [-3.128, 9.08, 19.114], [-10.922, 14.965, 19.196], [0.792, 6.268, 19.719], [-7.058, 12.034, 19.716], [-6.794, 9.151, 19.488], [1.041, 3.291, 19.638], [-8.426, 6.889, 20.186], [-0.463, 0.912, 20.088], [-1.021, 2.988, 20.004], [-8.898, 8.857, 19.661], [-3.87, 5.97, 20.119], [-11.663, 11.709, 20.274], [-12.217, 13.903, 20.698], [-4.4, 8.062, 20.466], [-13.731, 11.513, 21.073], [-5.884, 5.774, 20.975], [-1.939, 6.895, 21.002], [-9.856, 12.604, 21.115], [2.084, 3.851, 21.347], [-5.84, 9.639, 21.286], [-3.347, 4.601, 21.65], [-11.271, 10.138, 21.763]]}, "structure_relaxed_in_r2scan": {"lattice_angstrom": [[3.921, 3.921, 0.0], [-15.682, 11.762, 0.0], [0.262, -3.307, 37.363]], "species": ["B", "B", "Pd", "Pd", "Pd", "B", "Pd", "Pd", "Pd", "B", "Pd", "Pd", "Pd", "B", "B", "Pd", "Pd", "Pd", "Si", "Pd", "Pd", "Pd", "Si", "Si", "Pd", "Si", "Pd", "Si", "Si", "Si", "Si", "Pd", "Pd", "Pd", "Ge", "Pd", "Ge", "Pd", "Ge", "Ge", "Ge", "Ge", "Ge", "Si", "Si", "Si", "Si", "Si", "Si", "Si", "Ge", "Ge", "Ge", "Ge", "Ge", "Ge", "Ge", "Si", "Si", "Si", "Si", "Si", "Si", "Si", "Ge", "Ge", "Ge", "Ge", "Ge", "Ge", "Ge", "Si", "Si", "Si", "Si", "Si", "Si", "Si", "Ge", "Ge", "Ge", "Ge", "Ge", "Ge", "Ge", "Si", "Si", "Si", "Si", "Si", "Si", "Si", "Ge", "Ge", "Ge", "Ge", "Ge", "Ge", "Ge", "Si", "Si", "Si", "Si", "Si", "Si", "Si", "Ge", "Ge", "Ge", "Ge", "Ge", "Ge", "Ge", "Si", "Si", "Si", "Si", "Si", "Si", "Si", "Ge", "Ge", "Ge", "Ge", "Ge", "Ge", "Ge", "Si", "Si", "Si", "Si", "Si", "Si", "Si", "Ge", "Ge", "Ge", "Ge", "Ge", "Ge", "Pd", "Ge", "Si", "Si", "Si", "Si", "Pd", "Si", "Pd", "Si", "Pd", "Pd", "Pd", "Pd", "Pd", "Pd", "Pd", "Pd", "Pd", "B", "B", "Pd", "B", "Pd", "Pd", "Pd", "Pd", "Pd", "Pd", "B", "B", "B", "B", "Pd", "Pd", "Pd", "Pd", "Pd", "Pd", "B", "B", "Pd", "Pd", "Pd", "Pd", "Pd", "Pd", "Pd", "Pd", "B", "B", "Pd", "Pd", "Pd", "Pd", "Pd", "Pd", "B", "B", "B", "B", "Pd", "Pd", "Pd", "Pd", "Pd", "Pd", "B", "B", "Pd", "Pd", "Pd", "Pd", "Pd", "Pd", "Pd", "Pd", "B", "B", "Pd", "Pd", "Pd", "Pd", "Pd", "Pd", "B", "B", "B", "B", "Pd", "Pd", "Pd", "Pd", "Pd", "Pd", "B", "B", "Pd", "Pd"], "cartesian_positions_angstrom": [[-12.108, 11.428, -15.708], [-4.15, 5.909, -15.646], [-12.67, 9.405, -15.904], [-4.603, 3.849, -15.621], [-2.097, 5.353, -15.261], [0.72, 1.604, -15.037], [-7.124, 11.366, -15.086], [0.787, 5.46, -15.039], [-10.404, 10.863, -14.613], [-6.155, 5.394, -14.471], [-8.504, 8.776, -14.492], [-0.671, 3.073, -14.351], [3.353, 4.08, -14.014], [-6.44, 9.526, -14.311], [-9.849, 12.902, -14.237], [-4.314, 9.69, -13.704], [-6.088, 7.52, -13.678], [-13.255, 10.973, -13.659], [-3.062, 3.472, -13.664], [-4.164, 5.678, -13.432], [-2.155, 7.564, -13.198], [1.605, 1.985, -13.131], [-6.134, 11.45, -12.973], [1.092, 4.378, -12.972], [-11.312, 12.974, -12.729], [-1.334, 5.114, -12.894], [-8.477, 12.291, -12.687], [-11.383, 10.644, -12.239], [-14.921, 11.62, -12.072], [-7.786, 7.522, -11.961], [-4.221, 7.796, -11.945], [-9.235, 9.611, -11.947], [-6.339, 9.406, -11.642], [-1.771, 2.937, -11.576], [-4.289, 3.741, -11.437], [2.495, 4.096, -11.094], [0.415, 2.104, -10.75], [-0.134, 5.314, -10.708], [-11.664, 13.718, -10.381], [-3.838, 9.669, -10.346], [-3.985, 5.937, -10.319], [-11.755, 9.409, -10.156], [-7.856, 10.792, -10.205], [-2.206, 1.894, -9.257], [-1.846, 5.831, -9.143], [-9.724, 9.852, -8.977], [-5.873, 9.853, -9.055], [-13.654, 13.727, -9.003], [-9.817, 13.738, -8.899], [-5.875, 5.855, -8.89], [-1.992, 3.854, -7.754], [1.945, 3.959, -7.675], [-9.69, 7.863, -7.609], [-1.934, 7.743, -7.631], [-5.907, 7.888, -7.632], [-9.846, 11.774, -7.539], [-13.722, 11.79, -7.584], [-7.804, 11.769, -6.259], [-3.912, 7.839, -6.265], [-7.8, 7.847, -6.194], [-0.035, 3.908, -6.285], [-3.899, 3.908, -6.253], [-11.788, 11.765, -6.184], [-0.025, 0.015, -6.244], [-11.762, 9.802, -4.852], [-7.841, 5.881, -4.852], [-7.841, 9.802, -4.852], [0.0, 5.881, -4.852], [-3.921, 5.881, -4.852], [-11.762, 13.722, -4.852], [0.0, 1.96, -4.852], [-5.881, 9.802, -3.465], [-1.96, 5.881, -3.465], [-5.881, 5.881, -3.465], [1.96, 1.96, -3.465], [-1.96, 1.96, -3.465], [-9.802, 9.802, -3.465], [-9.802, 13.722, -3.465], [-9.802, 7.841, -2.079], [-1.96, 7.841, -2.079], [-5.881, 7.841, -2.079], [1.96, 3.921, -2.079], [-1.96, 3.921, -2.079], [-9.802, 11.762, -2.079], [-13.722, 11.762, -2.079], [-3.921, 7.841, -0.693], [0.0, 3.921, -0.693], [-3.921, 3.921, -0.693], [-11.762, 11.762, -0.693], [0.0, 0.0, -0.693], [-7.841, 7.841, -0.693], [-7.841, 11.762, -0.693], [-7.841, 5.881, 0.693], [0.0, 5.881, 0.693], [-3.921, 5.881, 0.693], [-11.762, 13.722, 0.693], [0.0, 1.96, 0.693], [-7.841, 9.802, 0.693], [-11.762, 9.802, 0.693], [-1.96, 5.881, 2.079], [1.96, 1.96, 2.079], [-1.96, 1.96, 2.079], [-9.802, 9.802, 2.079], [-9.802, 13.722, 2.079], [-5.881, 5.881, 2.079], [-5.881, 9.802, 2.079], [-1.96, 7.841, 3.465], [1.96, 3.921, 3.465], [-1.96, 3.921, 3.465], [-9.802, 11.762, 3.465], [-13.722, 11.762, 3.465], [-5.881, 7.841, 3.465], [-9.802, 7.841, 3.465], [0.0, 3.921, 4.852], [-11.762, 11.762, 4.852], [0.0, 0.0, 4.852], [-7.841, 7.841, 4.852], [-7.841, 11.762, 4.852], [-3.921, 3.921, 4.852], [-3.921, 7.841, 4.852], [0.025, 5.879, 6.229], [-11.724, 13.743, 6.287], [0.061, 1.947, 6.27], [-7.954, 9.815, 6.262], [-11.79, 9.797, 6.247], [-3.855, 5.885, 6.161], [-7.847, 5.872, 6.192], [-5.814, 5.899, 7.489], [-5.924, 9.788, 7.549], [-1.951, 5.87, 7.602], [-1.928, 1.931, 7.608], [-13.67, 13.72, 7.739], [-9.915, 9.852, 7.752], [-9.776, 13.717, 7.75], [-1.808, 7.888, 8.842], [-6.041, 7.81, 8.854], [-1.941, 3.9, 8.941], [-10.044, 7.774, 9.008], [1.928, 3.955, 9.102], [-13.29, 11.765, 9.157], [-3.996, 9.606, 9.229], [-10.136, 11.823, 9.271], [-7.991, 10.653, 10.133], [-3.814, 4.021, 10.419], [-0.088, 4.007, 10.435], [-4.468, 7.9, 10.763], [1.143, 1.597, 10.821], [-8.653, 8.46, 10.805], [-10.324, 14.268, 10.985], [3.419, 3.822, 11.044], [-11.83, 11.788, 11.162], [-2.225, 8.388, 11.206], [-6.688, 7.277, 11.204], [-0.568, 6.07, 11.771], [-8.974, 12.03, 11.728], [-3.726, 5.952, 11.838], [-2.15, 3.784, 12.399], [-10.357, 9.559, 12.162], [-7.437, 9.782, 12.522], [-12.525, 10.172, 12.477], [1.26, 5.716, 12.598], [0.686, 3.694, 12.64], [-4.775, 4.384, 12.82], [-0.744, 1.308, 12.962], [-12.436, 14.151, 13.001], [-4.78, 8.378, 13.069], [-8.792, 7.319, 12.991], [-13.964, 11.855, 13.361], [-6.202, 5.939, 13.579], [-9.417, 10.995, 13.598], [-6.853, 8.039, 13.625], [1.292, 2.077, 13.846], [-1.647, 5.144, 14.135], [-2.191, 7.142, 13.911], [-9.92, 13.152, 13.952], [-11.483, 10.875, 14.205], [-7.453, 11.902, 14.262], [0.429, 5.926, 14.495], [-3.708, 4.83, 14.529], [-3.683, 8.969, 14.906], [-11.306, 14.74, 14.798], [-8.932, 9.482, 14.97], [-0.961, 3.432, 15.068], [-5.982, 9.519, 15.158], [2.01, 3.602, 15.209], [-7.542, 7.161, 15.536], [0.457, 1.17, 15.585], [-4.592, 7.204, 15.734], [-12.336, 13.056, 15.697], [-9.911, 7.726, 15.775], [-1.932, 1.793, 16.006], [-6.021, 4.724, 16.311], [-13.793, 10.628, 16.353], [-9.756, 11.72, 16.362], [-1.839, 5.776, 16.365], [-11.295, 9.394, 16.68], [-3.315, 3.467, 16.897], [-3.972, 5.499, 16.788], [-11.807, 11.432, 16.914], [-6.652, 8.575, 17.086], [1.24, 2.674, 17.17], [0.654, 4.718, 17.295], [-7.24, 10.668, 17.229], [-0.832, 2.395, 17.721], [-8.765, 8.324, 17.606], [-4.628, 9.376, 17.651], [3.237, 3.438, 17.661], [-0.785, 6.361, 18.136], [-8.587, 12.225, 18.081], [-6.08, 6.885, 18.204], [-13.86, 12.748, 18.257], [-3.202, 6.944, 18.365], [-11.065, 12.867, 18.482], [-4.807, 4.575, 18.815], [-12.596, 10.379, 18.869], [-1.744, 4.725, 19.114], [-9.707, 10.63, 19.001], [-3.116, 9.108, 19.136], [-10.935, 14.978, 19.172], [0.746, 6.252, 19.699], [-7.082, 12.045, 19.72], [-6.792, 9.156, 19.526], [1.021, 3.283, 19.654], [-8.433, 6.911, 20.19], [-0.505, 0.894, 20.045], [-1.038, 2.975, 20.044], [-8.904, 8.86, 19.643], [-3.898, 5.993, 20.136], [-11.643, 11.679, 20.279], [-12.224, 13.87, 20.691], [-4.368, 8.08, 20.495], [-13.755, 11.506, 21.056], [-5.884, 5.781, 20.989], [-1.916, 6.897, 21.008], [-9.844, 12.587, 21.12], [2.101, 3.818, 21.352], [-5.785, 9.635, 21.3], [-3.354, 4.609, 21.642], [-11.296, 10.134, 21.788]]}}], "notes_on_the_results": {"notes": ["at hole barriers under 0.13 eV the Fermi level is inside r²SCAN's own valence band, whose holes may hold the barrier up", "in all of its cells the two crystals have mixed, so the interface isn't abrupt: the barrier there is that of the mixed layer found, and not of the contact's own crystal and face, and the interface energy includes the heat of that reaction, as far as this thin cell and short search let it go", "the search could add or remove atoms at the chemical potentials given, as if from a reservoir, and the interface energy includes what that gained; had the two crystals been their only source, with pure elements left over, the same cells would give 0.37 J/m², or less if those elements reacted in turn"]}, "run_times": ["structure search with the learned potential PET-MAD, 5 runs (175 to 239 atoms): 850 to 1,441 s each on 16 vCPUs (AMD EPYC, Intel Xeon).", "r²SCAN relaxation in our DFT code (175 atoms): 397 s on 16 vCPUs (Intel Xeon).", "r²SCAN single point in our DFT code (175 atoms): 1,032 s on 16 vCPUs (AMD EPYC).", "r²SCAN relaxation in our DFT code, 3 runs (229 to 239 atoms): 198 to 271 s each on 60 vCPUs (AMD EPYC, Intel Xeon).", "r²SCAN single point in our DFT code, 3 runs (229 to 239 atoms): 169 to 321 s each on 60 vCPUs (AMD EPYC, Intel Xeon)."]}